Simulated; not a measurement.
{"formula": "Sr2GeO4", "space_group": "Ama2", "property": "quasiparticle band gap", "method": {"name": "G₀W₀ from r²SCAN, without phonons or spin–orbit coupling, but for the values that name the coupling", "program": "dft", "known_error": "In our tests on 25 oxides such as SnO₂, CaO and LaAlO₃, G₀W₀ from r²SCAN missed 12 measured band gaps by 0.4 eV on average, either way, and lay 0.3 above 13 edges of absorption."}, "notes": ["For the gap with spin–orbit coupling, each band edge is moved as the coupling moves it in r²SCAN.", "Excitons absorb light below this gap: by some tens of meV in a covalent semiconductor, by up to several tenths of an eV in an oxide, and by 1 to 4 eV where molecular ions or separate groups, such as NO₂⁻ or VO₄³⁻, hold them.", "The DFT code gives the quasiparticle levels, and our own scripts extrapolate them in plane waves and k-points and interpolate them onto a denser mesh of k-points."], "structure": {"cell": {"a": 7.916, "b": 9.329, "c": 5.881}, "sites": [["Sr", "4a", 0, 0, 0], ["Sr", "4b", 0.25, 0.1704, 0.4978], ["Ge", "4b", 0.25, 0.3047, 0.0073], ["O", "4b", 0.25, 0.1306, 0.8932], ["O", "4b", 0.25, 0.4311, 0.7821], ["O", "8c", 0.0717, 0.3143, 0.1867]], "relaxed_in": "r²SCAN", "starting_structure": "a calculated one from the Open Quantum Materials Database"}, "values": {"band_gap_eV": 5.95, "gap_type": "direct", "valence_top_at": "Γ", "conduction_bottom_at": "Γ", "least_direct_gap_eV": 5.95, "numerical_error_eV": 0.1, "quasiparticle_weight_at_valence_top": 0.79, "quasiparticle_weight_at_conduction_bottom": 0.85, "gap_between_the_same_states_in_r²SCAN_eV": 3.97, "gap_between_the_same_states_with_bare_exchange_eV": 13.1, "band_gap_with_spin_orbit_eV": 5.95, "least_direct_gap_with_spin_orbit_eV": 5.95}, "ground_state": {"method": "r²SCAN", "program": "dft", "energy_above_hull_meV_per_atom": 58, "band_gap_eV": 3.97, "magnetic_order": "none"}, "notes_on_the_results": {"notes": ["On 32 k-points, with the screening and the empty bands cut off at 100 eV, G₀W₀'s gap is an unconverged 5.37 eV. Extrapolating the mesh, from 16 and 32 points, changes that by −0.02 eV. Extrapolating the basis, by runs with harder PAW files and cutoffs of up to 260 eV on a coarser mesh, and by a remainder that is fitted to higher cutoffs in small cells, changes it by +0.60 eV. The numerical error is about ±0.10 eV, mostly from the basis.", "Spin–orbit coupling changes r²SCAN's gap by under 0.02 eV.", "The remaining notes are on the crystal's structure and ground state.", "The crystal lies 58 meV per atom above another structure of this formula, one from the Materials Project in space group Pna2_1."]}, "run_times": {"this_property": ["G₀W₀@r²SCAN quasiparticle energies with their ground state, 4 runs (14 atoms): from 11 s (4 k-points, 551 bands, 100 eV screening cutoff) to 46 s (4 k-points, 1,103 bands, 165 eV screening cutoff) on 4 vCPUs (AMD EPYC), summing to 2.0 min.", "G₀W₀@r²SCAN quasiparticle energies with their ground state, 2 runs (14 atoms): 42 s (32 k-points, 551 bands, 100 eV screening cutoff) and 67 s (4 k-points, 2,125 bands, 260 eV screening cutoff) on 16 vCPUs (Intel Xeon).", "r²SCAN single point with band energies (14 atoms, 48 k-points, bands at 8 k-points): 10 s on 4 vCPUs (AMD EPYC).", "r²SCAN+SOC single point with band energies (14 atoms, 48 k-points, with a search for the band edges over many further k-points): 8 s on 16 vCPUs (AMD EPYC).", "Together these used 40 vCPU-minutes."]}}